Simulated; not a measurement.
{"title": "A matched pair for the selective deposition of HfO₂: HfCpCl₃, with no inhibitor, on Cu(111) and on ZrO₂", "precursor": "HfCpCl₃ [trichloro(cyclopentadienyl)hafnium]", "series": ["Selective deposition: each precursor, with no inhibitor, on two surfaces. The first is bare Cu(111), and the second is hydroxylated monoclinic ZrO₂(-111), with 4.5 bridging OH per nm²", "Selective deposition: HfCpCl₃ [trichloro(cyclopentadienyl)hafnium], with no inhibitor, on two surfaces. The first is bare Cu(111), and the second is each member in turn"], "method": "Plane-wave PAW DFT, on periodic slabs. Learned potentials quenched any glass and proposed the poses and paths, and r²SCAN+rVV10 refined the lowest, so it gives the structures, bond lengths and charges. The other functionals' energies are single points on those structures, with hybrids only where the slab has a gap. A lower pose or path may exist, and only a few sorts of first reaction were searched.", "known_errors": "Such calculations failed our test of whether they predict a measured selectivity. A kinetic rule, which we fixed beforehand, turned their energies into a call of growth on one surface, on the other, or with no selectivity. It was right for 22 of 50 published cases (44%), where always saying “no selectivity” is right for 25. Of the 25 selective cases it got 6 and had 3 backwards, and it called 9 of the other 25 selective. Where all the functionals agreed it was right for 19 of 38. On 24 further cases it got 11, as does that same guess. This tests the slabs, the energies and that rule together, and says nothing of any one energy's accuracy. The simpler comparisons of rates that are given here weren't tested themselves, and neither they nor the methods' agreement should be read as a forecast of whether or where a film grows. Each surface is one small, ideal patch, which is taken to stay as it is. A rate is that of the most reactive site that was found, however scarce, so a face with few such sites can seem as reactive as one with many. Steps, grain boundaries, dirt, later reactions, the precursor's decomposition in the gas and the growth of nuclei are left out, so a ratio of first steps' rates isn't a film's selectivity. This method's transition states missed our check against measurements: r²SCAN+rVV10 put 18 of 19, mostly of small molecules on silicon and metals, lower against the gas than experiments do, and was off by 0.38 eV on average (76% of their mean size, or 3.7 decades in a rate at 250 °C), and rev-vdW-DF2 by 0.30 eV (59%). A second check judged r²SCAN+rVV10's mean errors by pass marks that we fixed beforehand. Its measurements are mostly of small molecules, and its desorptions mostly of weakly bound ones, near 200 K. The 55 free-energy barriers to desorption from metals were 22% off, mostly too high, which passes, but is no better than guessing one value for all (rev-vdW-DF2 was 30% off, mostly too low, and misses). Without Au and Ag r²SCAN+rVV10's error is 32%, which would miss. The 31 on bare oxides and graphite were 18% off, which passes (rev-vdW-DF2 was 29% off, and misses). The 20 prefactors of desorption were 1.5 decades off, mostly too high, which only just passes, but is no better than guessing one value for all. The 16 free-energy barriers to a first reaction on metals were 26% off, mostly too low, which misses (rev-vdW-DF2 was 26% off, mostly too low, and misses). The 14 free-energy barriers to a layer's decomposition on metals were 51% off, mostly too high, which misses, and is no better than guessing one value for all (rev-vdW-DF2 was 50% off, and misses). The worst was four times too high, in a perfect layer that left its fragments no free site, and 3 more layers gave no value. The 10 chances that a precursor reacts at a collision were 4.2 decades off, too high in 8, which misses, and is no better than guessing one value for all (rev-vdW-DF2 was 4.0 decades off, too high in 8, and misses). About half of those references are our estimates from the dose that saturates a face, whereas the calculation is for its best site. The 12 chances that H₂ or CH₄ reacts at a collision with a metal were 1.6 decades off, too high in 12, which passes (rev-vdW-DF2 was 1.0 decades off, too high in 10, and passes). The 43 full layers' densities were 27% off, which misses. On metals the outcome was right for 42 of 43 molecules that react on heating, and 18 of 27 that leave whole, which misses. Another 5 of its slowest cases hadn't ended. No rate was checked for a precursor of Mo, Ru or Hf, on a native oxide, or for any precursor on a layer.", "definitions": "Energies are electronic ones, in eV, with no zero-point term. A binding energy, a top and a reaction energy count from the surface and the molecule apart, and are negative where they lie lower. A reaction's top is its highest saddle, or what stands in for one, and its products may lie higher still. Its barrier is that top above the whole molecule's bound state, as it's given. No barrier was searched between that state and the gas or a path's start, so the desorption barrier is taken as the binding's size. A reaction's values are those of the site where its path was followed, and its product may lie lower at another. A table of the fastest reaction's rates takes each method's own fastest at each temperature. A star marks what is bound to the surface, and ·H a molecule or ligand that has taken up a hydrogen.", "rates": {"about": "Rates are by transition-state theory, from each named method's energies on r²SCAN+rVV10's structures, with a value for each temperature. The spread is the range of the methods' logarithms. rev-vdW-DF2 and optB88-vdW are close kin, so their agreement shows little. Gases are ideal, with their translation, rigid rotation, symmetry number and spin. Calculated vibrations are r²SCAN+rVV10's harmonic ones, of the whole molecule and of the surface's light atoms that it engages. A small imaginary one counts as real, and any under 50 cm⁻¹ is raised to that. Estimated vibrations come from a rule of ours, which turns a gas's rigid motions into soft vibrations and is fitted to calculated ones, so their prefactors are only typical ones. On 919 calculated states, most of them outside that fit, it misses the free energy's thermal part by 12% on average (about 13-fold in a rate at 280 °C), and by far more with bulky ligands, so it's shifted to match a like calculated state where there is one. Every site is taken to cover 0.2 nm², to match the calculated one, to ignore its neighbours and to trap each molecule that strikes it while it's empty. Desorption follows from that by detailed balance. “At once” marks a constant over kT/h, about 10¹³ s⁻¹, where this theory fails and no spread is given. A reaction's rate is how fast an unreacted site is converted for good, if that were its only reaction. A product can fall back until its by-product leaves, or until a further step uses it up, which is assumed to take a second. Only the time that a site spends unreacted is counted, so a rate can exceed that step's. The rate includes the wait for a molecule, so it can't exceed the collisions, and methods that all reach that limit may still differ on the barrier. Tunnelling, other conformers and a weakly bound molecule's free gliding are left out, so the spread isn't the whole error. These are single steps on an ideal face, and not rates of growth.", "celsius": [150, 250, 350], "pressures_Pa": {"precursor": 10}}, "surfaces": {"Cu(111)": {"is": "bare Cu(111)", "work_function_eV": {"r²SCAN+rVV10": 4.93}}, "ZrO₂": {"is": "hydroxylated monoclinic ZrO₂(-111), with 4.5 bridging OH per nm²", "note": "Every OH bridges two Zr, whereas half of those on the like face of HfO₂ are terminal, so the two differ in their sites as well as their cation.", "slab's_band_edges_from_the_vacuum_eV": {"r²SCAN+rVV10": {"highest_filled": -6.52, "lowest_empty": -2.09}, "HSE06-D3(BJ)": {"highest_filled": -7.22, "lowest_empty": -1.67}}}}, "precursor_on_the_clean_surfaces": {"Cu(111)": {"cell": "0.88 nm², 64 atoms before the gas, 4×4 k-points and 510 eV", "whole_molecule": {"held_by": "2 bonds between its Hf and the face's Cu and 4 bonds between its Cl and the face's Cu", "shortest_distances_Å": {"its Hf to the face's Cu": 2.65, "its Cl to the face's Cu": 2.46}, "its_most_stretched_bond": "Hf–Cl, by 10%", "bader_charge_of_the_bound_molecule_e": -0.16, "binding_energy_eV": {"r²SCAN+rVV10": -1.17, "rev-vdW-DF2": -0.66, "optB88-vdW": -0.73, "spread": "0.51 eV (44%)"}, "vibrations": "calculated", "desorption": {"log10_prefactor_per_second_at_250_C": 17.7, "log10_rate_constant_per_second": {"r²SCAN+rVV10": [5.0, 7.5, 9.1], "rev-vdW-DF2": [11.0, 12.3, "at once"], "optB88-vdW": [10.2, 11.7, 12.6], "spread": [6.0, 4.8, null]}}}, "fastest_reaction_by_r²SCAN+rVV10_at_250_C": {"equation": "HfCpCl₃ → Hf(C₅H₅)Cl₂* + Cl*", "doubts": ["Some of these results are doubtful; see the notes after them."], "sort": "scission of its Hf–Cl bond", "lengths_at_its_top_Å": {"Hf–Cl, parting": 2.96}, "bader_charge_of_the_gas's_atoms_at_its_end_e": -0.2, "barrier_eV": {"r²SCAN+rVV10": 0.08, "rev-vdW-DF2": 0.09, "optB88-vdW": 0.09, "spread": "0.01 eV"}, "top_eV": {"r²SCAN+rVV10": -1.09, "rev-vdW-DF2": -0.57, "optB88-vdW": -0.64, "spread": "0.52 eV (48%)"}, "reaction_energy_eV": {"r²SCAN+rVV10": -1.33, "rev-vdW-DF2": -0.76, "optB88-vdW": -0.83, "spread": "0.57 eV (43%)"}, "vibrations": "calculated", "log10_prefactor_per_second_at_250_C": 12.6, "notes_on_the_results": {"doubts": ["By r²SCAN+rVV10 at 250 °C its product mostly falls back, so its rate rests on the assumed further step, and would be higher if that is quicker, as when its parts move apart on the metal or one of them desorbs."]}}, "log10_rate_of_the_fastest_reaction_per_site_per_second": {"r²SCAN+rVV10": [1.2, -1.6, -3.5], "rev-vdW-DF2": [-5.5, -7.1, -8.1], "optB88-vdW": [-4.8, -6.5, -7.6], "spread": [6.7, 5.5, 4.6]}, "other_reactions": [{"equation": "HfCpCl₃ → HfCl₃* + C₅H₅*", "r²SCAN+rVV10": {"top_eV": -0.15, "reaction_energy_eV": -1.06}, "notes_on_the_results": {"doubts": ["At 250 °C its product mostly falls back."]}}]}, "ZrO₂": {"cell": "1.33 nm², 126 atoms before the gas, 1×1 k-points and 540 eV", "doubts": ["Some of these results are doubtful; see the notes after them."], "whole_molecule": {"held_by": "2 bonds between its Hf and the face's O, 2 bonds between its Cl and the face's Zr and 1 hydrogen bond between its Cl and the face's H", "shortest_distances_Å": {"its Hf to the face's O": 2.11, "its Cl to the face's Zr": 2.78, "its Cl to the face's H": 1.97}, "its_most_stretched_bond": "Hf–Cl, by 12%", "bader_charge_of_the_bound_molecule_e": -0.1, "binding_energy_eV": {"r²SCAN+rVV10": -2.94, "rev-vdW-DF2": -2.46, "optB88-vdW": -2.7, "HSE06-D3(BJ)": -3.31, "ωB97M-V": -3.18, "spread": "0.85 eV (29%)"}, "vibrations": "calculated", "desorption": {"log10_prefactor_per_second_at_250_C": 19.0, "log10_rate_constant_per_second": {"r²SCAN+rVV10": [-14.9, -8.4, -4.0], "rev-vdW-DF2": [-9.2, -3.8, -0.2], "optB88-vdW": [-12.0, -6.0, -2.0], "HSE06-D3(BJ)": [-19.3, -12.0, -7.0], "ωB97M-V": [-17.7, -10.7, -6.0], "spread": [10.1, 8.2, 6.8]}}}, "fastest_reaction_by_r²SCAN+rVV10_at_250_C": {"equation": "O–H* + HfCpCl₃ → O–HfCl₃* + CpH", "doubts": ["Some of these results are doubtful; see the notes after them."], "sort": "exchange of its C₅H₅ with the face's O–H", "lengths_at_its_top_Å": {"O–H, parting": 1.36, "H–C, forming": 1.3, "Hf–O, forming": 1.96}, "barrier_eV": {"r²SCAN+rVV10": 1.1, "rev-vdW-DF2": 0.99, "optB88-vdW": 0.99, "HSE06-D3(BJ)": 1.13, "ωB97M-V": 1.39, "spread": "0.40 eV (36%)"}, "top_eV": {"r²SCAN+rVV10": -1.84, "rev-vdW-DF2": -1.48, "optB88-vdW": -1.71, "HSE06-D3(BJ)": -2.18, "ωB97M-V": -1.79, "spread": "0.70 eV (38%)"}, "reaction_energy_with_the_by_product_in_the_gas_eV": {"r²SCAN+rVV10": -1.74, "rev-vdW-DF2": -1.53, "optB88-vdW": -1.7, "HSE06-D3(BJ)": -2.12, "ωB97M-V": -1.8, "spread": "0.59 eV (34%)"}, "desorption_barrier_of_the_by_product_eV": {"r²SCAN+rVV10": 0.49, "rev-vdW-DF2": 0.33, "optB88-vdW": 0.44, "HSE06-D3(BJ)": 0.47, "ωB97M-V": 0.55, "spread": "0.22 eV (45%)"}, "vibrations": "calculated", "log10_prefactor_per_second_at_250_C": 13.5, "notes_on_the_results": {"doubts": ["A stretch of its way has no located saddle, and a higher one may lie there."]}}, "log10_rate_of_the_fastest_reaction_per_site_per_second": {"r²SCAN+rVV10": [2.1, 3.9, 4.0], "rev-vdW-DF2": [3.3, 4.1, 4.1], "optB88-vdW": [3.3, 4.1, 4.1], "HSE06-D3(BJ)": [1.9, 3.7, 4.0], "ωB97M-V": [2.2, 1.9, 3.3], "spread": [1.4, 2.2, 0.8]}, "other_reactions": [{"equation": "HfCpCl₃ → Hf(C₅H₅)Cl₂* + Cl*", "r²SCAN+rVV10": {"top_eV": -2.16, "reaction_energy_eV": -3.2}, "notes_on_the_results": {"doubts": ["At 250 °C its product mostly falls back."]}}, {"equation": "O–H* + HfCpCl₃ → O–Hf(C₅H₅)Cl₂* + HCl", "doubts": ["Some of these results are doubtful; see the notes after them."], "r²SCAN+rVV10": {"top_eV": -1.39, "reaction_energy_with_the_by_product_in_the_gas_eV": -1.62}, "notes_on_the_results": {"doubts": ["Its saddle is DFT's version of a proposed path's top, and wasn't joined to the reactants and the product, so a higher one may lie on the way."]}}], "notes_on_the_results": {"doubts": ["The face has rearranged under the bound molecule, in that 1 of its Zr–O bonds parted. The binding includes that, and no barrier to it was searched for."]}}}, "comparison": {"about": "These are calculated steps on ideal slabs, and no forecast of whether or where a film grows, even where the methods agree. A rule that we built on such steps called 22 of 50 published cases of selective deposition rightly (44%), where always saying “no selectivity” gets 25. What follows comes from the same states as the rates above. The precursor's uptake is how often an empty site gains it for at least a second. Where the bound molecule stays that long, every collision is assumed to count, less any that a calculated saddle before that state turns back. Otherwise it's the collisions times the chance of its likeliest reaction that leaves its central atom there. It has a range where a product can fall back or carry that atom off, or where the whole molecule, if it ignored its neighbours, would fill most sites but leaves within a second, as the further step that uses that state up takes a second or no time. Where r²SCAN+rVV10 has a by-product leave within that second, its calculated exit is the further step, and gives no range.", "log10_of_the_precursor's_uptake_on_Cu(111)_over_that_on_ZrO₂": {"r²SCAN+rVV10": ["-2.9 to 0.0", "-5.7 to 0.0", "-7.6 to 0.0"], "rev-vdW-DF2": ["-9.6 to -0.1", "-11.2 to -0.6", "-12.2 to -1.3"], "optB88-vdW": ["-8.9 to 0.0", "-10.6 to -0.3", "-11.7 to -0.8"], "spread": [6.7, 5.5, 4.6]}, "at_250_C": "By r²SCAN+rVV10, on Cu(111) the precursor is taken up by reacting (HfCpCl₃ → Hf(C₅H₅)Cl₂* + Cl*), at about 10^-2 s⁻¹, or at about 10^4 s⁻¹ if that product, which can fall back, is used up at once. On ZrO₂ the precursor binds by 2.9 eV and stays, and is assumed to be taken up at every collision, which is an upper limit, as any barrier on its way in is left out. On ZrO₂ the face has to rearrange to reach its bound state. Its calculated uptake is left undecided between the two by all 3 methods."}, "run_times": {"about": "Measured hours of all the calculations that this pair draws on, most of which other records share. A card is a GPU.", "programs": ["dft", "dft", "PET-MAD-S 1.6.0", "dft-python", "simple-dftd3 1.7"], "r²SCAN+rVV10": {"core_hours": 477.29}, "rev-vdW-DF2": {"core_hours": 22.52}, "optB88-vdW": {"core_hours": 23.28}, "HSE06-D3(BJ)": {"core_hours": 37.53, "card_hours": 0.03}, "ωB97M-V": {"core_hours": 172.71, "card_hours": 0.06}, "searches, and other runs": {"core_hours": 192.58, "card_hours": 0.14}}}